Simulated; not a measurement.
{"formula": "PtCu2Au", "space_group": "P4/mmm", "property": "plasma frequency and Fermi velocity", "method": {"name": "r²SCAN", "program": "The DFT code and BoltzTraP2 26.3.1", "known_error": "In our tests on 28 metals, its plasma frequencies missed the measured ones by 13% in the median and were mostly too high, most of all in the magnets Fe and FeSn, at 1.7 and 2.6 times the measured."}, "notes": ["BoltzTraP2 interpolated the bands from 336 irreducible k-points. The sums over the Fermi surface are at 300 K, without spin–orbit coupling. The plasma frequency is Drude's, unscreened. All electrons are taken to have one mean free path λ, which isn't calculated. Correlations that make electrons heavier are left out."], "values": {"plasma_frequency_eV": 6.55, "rms_fermi_velocity_1e5_m_per_s": 9.25, "resistivity_times_mean_free_path_1e-16_ohm_m2": 11.2, "lowest_plasma_frequency_eV": 6.34, "highest_plasma_frequency_eV": 6.93, "resistivity_times_mean_free_path_along_best_axis_1e-16_ohm_m2": 9.98, "resistivity_times_mean_free_path_along_worst_axis_1e-16_ohm_m2": 11.9}, "structure": {"cell": {"a": 3.983, "c": 3.513}, "sites": [["Pt", "1a", 0, 0, 0], ["Cu", "2e", 0, 0.5, 0.5], ["Au", "1c", 0.5, 0.5, 0]], "relaxed_in": "r²SCAN", "starting_structure": "a calculated one from the Open Quantum Materials Database"}, "ground_state": {"method": "r²SCAN", "program": "dft", "energy_above_hull_meV_per_atom": 5, "magnetic_order": "none"}, "notes_on_the_results": {"notes": ["The plasma frequency is 6.34 eV in the ab plane and 6.93 along c, with a root mean square of 6.55. On their own k-mesh, these sums have 0.27 states per eV and atom at the Fermi level.", "The resistivity times λ is 11.9 × 10⁻¹⁶ Ω m² in the ab plane and 9.98 along c, with a harmonic mean of 11.2.", "The remaining notes are on the crystal's structure and ground state.", "The crystal lies 5 meV per atom above another structure of this formula, one from Alexandria in space group Cmmm."]}, "run_times": {"this_property": ["r²SCAN single point with band energies, 3 runs (4 atoms, 768 k-points): from 12 s (bands at 135 k-points) to 14 s (bands at 320 k-points) on 4 vCPUs (Intel Xeon), summing to 39 s.", "BoltzTraP2, band interpolation and Boltzmann transport, 2 runs (4 atoms, 6 bands): 9 s (135 irreducible k-points) and 10 s (336 irreducible k-points) on 4 vCPUs (Intel Xeon).", "Together these used 3.9 vCPU-minutes."]}}